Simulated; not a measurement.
{"material": "Hf₂Au on O-terminated diamond(001)", "family": "contacts to diamond", "design": {"semiconductor": "diamond", "face": "(001)", "contact": "Hf2Au", "termination": "O"}, "name": "Hf₂Au on O-terminated diamond(001)", "semiconductor": "diamond", "semiconductor_face": "(001)", "contact": "Hf2Au", "contact_structure": "relaxed from COD 1510176", "contact_space_group": "I4/mmm", "spin": "none, so any magnetic order is left out", "terminating_element": "O", "segregated_element": null, "method": "Periodic cells of alternating semiconductor and contact, each with two interfaces and its own orientation of the contact, which takes the strain. The learned potential PET-MAD chose each cell's endings and arrangement. Our DFT code then relaxed all but the semiconductor's middle in r²SCAN (PAW, 480 eV). A barrier joins r²SCAN's Fermi level to the bulk's HSE06 band edges through the electrostatic potential in that middle, with spin–orbit coupling in the valence edge. It and the interface energy are means of the cell's two interfaces. The interface energy is against the bulk semiconductor and the strained contact, whose strain energy is the learned potential's, at the chemical potentials given, which are in the middle of any range that is left free, and against the pure element for any added atoms. That with no reservoir has each cell at the potentials that favour it least, of those that the two crystals allow. A relaxation has settled once its forces are under 0.12 eV/Å and the next step promises under 0.03 eV, or once they are under 0.35 eV/Å and two steps have gained under 0.03 eV.", "check_against_measurements": {"summary": "This method failed its comparison with measurements on such contacts. Against published hole barriers of 38 contacts on bare or terminated diamond, it was 0.62 eV off (root mean square), and 0.31 eV too high on average. The difference between two contacts or terminations was 0.66 eV off, which ties with the 0.67 eV of predicting none. Compounds and interface energies are unchecked. That comparison came before terminated faces were made to keep their order, and a rerun of most of those cases was no better. The calculated gap is 5.30 eV, against a measured 5.47 (as quoted by Baumann and Nemanich, Journal of Applied Physics 83, 2072, 1998). So these values are this method's, and aren't known to be a real contact's.", "properties": {}}, "notes": ["with one cell, the barrier is that of the arrangement found, and another search could give a different one", "the interface energy includes the added atoms' binding, against their own gas or crystal, so it can be negative", "every interface is clean and at 0 K; the search lets the outer 3 to 4 Å of each crystal mix, which for a reactive metal can take up most or all of the contact, as that may be only 11 Å thick", "the search is short and can miss the lowest arrangement, and the barriers have no image lowering or band bending", "the k-mesh is shifted to leave out the zone's centre, so states at a band's very edge aren't sampled; a negative barrier means that the Fermi level lies in the band, and its size is rough", "VASP supplied the band edges' small steps from the k-mesh to the true extrema, and the spin–orbit shift", "each face has one terminating atom for each of its outer atoms, and the search favoured arrangements that keep that layer on it under the contact"], "electron_barrier_eV": 3.44, "hole_barrier_eV": 1.85, "hse06_band_gap_eV": 5.3, "interface_energy_J_per_m2": -5.4, "interface_energy_with_no_reservoir_J_per_m2": -5.18, "values_are": "means over the cells", "cells_without_a_result": 0, "barrier_standard_error_eV": 0.52, "barrier_standard_error_is": "from the 0.52 eV by which such a contact's cells usually scatter", "chemical_potentials_against_the_elements_eV": {"C": 0.0, "Hf": -0.35, "Au": -0.69}, "cells": [{"contact_face": "(001)", "contact_strains_percent": [-1.4, -1.4], "area_angstrom2": 50.7, "formula": "C144Au10Hf24O16", "electron_barrier_eV": 3.44, "hole_barrier_eV": 1.85, "interface_energy_J_per_m2": -5.4, "rough_electron_barriers_at_the_semiconductors_upper_and_lower_faces_from_the_field_in_its_middle_eV": [3.69, 3.19], "k_mesh": [4, 4, 1], "largest_force_eV_per_angstrom": 0.283, "relaxation_settled": true, "thickest_mixed_layer_angstrom": 0.0, "contact_atoms": 34, "contact_atoms_over_3.6_angstrom_from_the_semiconductors": 25, "structure_from_the_learned_potential": {"lattice_angstrom": [[5.035, 5.035, 0.0], [-5.035, 5.035, 0.0], [-3.527, 0.757, 32.31]], "species": ["Au", "Au", "Au", "Au", "Au", "Hf", "Hf", "Hf", "Hf", "O", "O", "O", "O", "O", "O", "O", "O", "C", "C", "C", "C", "C", "C", "C", "C", "C", "C", "C", "C", "C", "C", "C", "C", "C", "C", "C", "C", "C", "C", "C", "C", "C", "C", "C", "C", "C", "C", "C", "C", "C", "C", "C", "C", "C", "C", "C", "C", "C", "C", "C", "C", "C", "C", "C", "C", "C", "C", "C", "C", "C", "C", "C", "C", "C", "C", "C", "C", "C", "C", "C", "C", "C", "C", "C", "C", "C", "C", "C", "C", "C", "C", "C", "C", "C", "C", "C", "C", "C", "C", "C", "C", "C", "C", "C", "C", "C", "C", "C", "C", "C", "C", "C", "C", "C", "C", "C", "C", "C", "C", "C", "C", "C", "C", "C", "C", "C", "C", "C", "C", "C", "C", "C", "C", "C", "C", "C", "C", "C", "C", "C", "C", "C", "C", "C", "C", "C", "C", "C", "C", "C", "C", "C", "C", "C", "C", "C", "C", "C", "C", "C", "C", "O", "O", "O", "O", "O", "O", "O", "O", "Hf", "Hf", "Hf", "Hf", "Hf", "Hf", "Hf", "Hf", "Hf", "Hf", "Au", "Au", "Au", "Au", "Au", "Hf", "Hf", "Hf", "Hf", "Hf", "Hf", "Hf", "Hf", "Hf", "Hf"], "cartesian_positions_angstrom": [[3.767, 6.292, -11.762], [-3.067, 5.409, -11.623], [0.557, 7.156, -11.617], [2.78, 3.29, -11.542], [-0.258, 4.235, -11.533], [1.92, 5.459, -9.825], [0.586, 2.038, -9.813], [1.268, 8.799, -9.512], [-1.257, 6.293, -9.409], [-4.817, 5.201, -8.518], [2.258, 2.365, -8.469], [0.266, 5.177, -8.473], [2.304, 7.376, -8.508], [-2.352, 4.889, -8.327], [-0.157, 7.696, -8.328], [2.761, 4.899, -8.209], [-0.234, 2.643, -8.206], [-4.556, 5.081, -7.114], [2.042, 7.5, -7.112], [2.018, 2.498, -7.079], [0.498, 5.049, -7.08], [-2.904, 5.015, -7.036], [0.392, 7.571, -7.033], [2.147, 4.995, -6.997], [0.374, 2.548, -6.993], [0.081, 8.828, -6.259], [-2.597, 6.29, -6.251], [0.081, 6.295, -6.25], [-2.596, 3.754, -6.26], [0.083, 1.262, -6.235], [2.437, 6.282, -6.236], [2.43, 3.752, -6.217], [0.085, 3.794, -6.218], [3.778, 3.77, -5.428], [-1.259, 6.294, -5.42], [-1.257, 1.255, -5.415], [-1.262, 3.776, -5.422], [-3.774, 3.774, -5.28], [-3.775, 6.285, -5.262], [1.258, 6.301, -5.264], [1.257, 3.776, -5.245], [-1.267, 5.031, -4.498], [-1.252, 7.555, -4.495], [-1.256, 2.518, -4.498], [3.774, 5.027, -4.498], [-3.773, 5.027, -4.41], [1.256, 7.556, -4.41], [1.257, 2.512, -4.405], [1.26, 5.041, -4.404], [0.0, 0.0, -3.561], [0.0, 2.518, -3.561], [-2.518, 2.518, -3.561], [-2.518, 5.036, -3.561], [2.518, 2.518, -3.561], [2.518, 5.036, -3.561], [0.0, 5.036, -3.561], [0.0, 7.553, -3.561], [0.0, 1.259, -2.67], [0.0, 3.777, -2.67], [-2.518, 3.777, -2.67], [-2.518, 6.294, -2.67], [2.518, 3.777, -2.67], [2.518, 6.294, -2.67], [0.0, 6.294, -2.67], [0.0, 8.812, -2.67], [-3.777, 3.777, -1.78], [1.259, 1.259, -1.78], [-1.259, 1.259, -1.78], [-1.259, 3.777, -1.78], [-1.259, 6.294, -1.78], [3.777, 3.777, -1.78], [1.259, 3.777, -1.78], [1.259, 6.294, -1.78], [-3.777, 5.036, -0.89], [1.259, 2.518, -0.89], [-1.259, 2.518, -0.89], [-1.259, 5.036, -0.89], [-1.259, 7.553, -0.89], [3.777, 5.036, -0.89], [1.259, 5.036, -0.89], [1.259, 7.553, -0.89], [-2.518, 2.518, 0.0], [-2.518, 5.036, 0.0], [0.0, 0.0, 0.0], [0.0, 2.518, 0.0], [0.0, 5.036, 0.0], [0.0, 7.553, 0.0], [2.518, 2.518, 0.0], [2.518, 5.036, 0.0], [-2.518, 3.777, 0.89], [-2.518, 6.294, 0.89], [0.0, 1.259, 0.89], [0.0, 3.777, 0.89], [0.0, 6.294, 0.89], [0.0, 8.812, 0.89], [2.518, 3.777, 0.89], [2.518, 6.294, 0.89], [-1.259, 1.259, 1.78], [-1.259, 3.777, 1.78], [-3.777, 3.777, 1.78], [1.259, 1.259, 1.78], [1.259, 3.777, 1.78], [1.259, 6.294, 1.78], [-1.259, 6.294, 1.78], [3.777, 3.777, 1.78], [-1.259, 2.518, 2.67], [-1.259, 5.036, 2.67], [-3.777, 5.036, 2.67], [1.259, 2.518, 2.67], [1.259, 5.036, 2.67], [1.259, 7.553, 2.67], [-1.259, 7.553, 2.67], [3.777, 5.036, 2.67], [0.0, 0.0, 3.561], [0.0, 2.518, 3.561], [-2.518, 2.518, 3.561], [-2.518, 5.036, 3.561], [2.518, 2.518, 3.561], [2.518, 5.036, 3.561], [0.0, 5.036, 3.561], [0.0, 7.553, 3.561], [-0.01, 6.294, 4.45], [-2.509, 3.776, 4.447], [2.521, 3.778, 4.451], [0.001, 1.264, 4.448], [2.526, 6.289, 4.449], [-0.015, 8.807, 4.447], [-2.506, 6.295, 4.452], [-0.012, 3.783, 4.449], [1.261, 1.268, 5.297], [-3.779, 3.777, 5.289], [1.259, 6.298, 5.296], [1.252, 3.778, 5.299], [-1.261, 3.776, 5.383], [-1.25, 6.292, 5.386], [3.783, 6.289, 5.379], [3.766, 3.772, 5.384], [-3.78, 5.038, 6.14], [1.244, 2.529, 6.158], [1.268, 7.551, 6.157], [1.251, 5.04, 6.158], [-1.264, 2.516, 6.3], [-1.265, 5.04, 6.311], [3.773, 5.023, 6.305], [-1.267, 7.55, 6.316], [-2.61, 5.059, 7.113], [-4.955, 5.003, 7.111], [2.45, 7.556, 7.135], [0.061, 2.509, 7.128], [2.43, 5.051, 7.137], [0.079, 5.013, 7.143], [2.42, 2.531, 7.14], [0.085, 7.534, 7.137], [-2.862, 3.82, 7.896], [0.342, 1.209, 7.887], [2.134, 3.808, 7.95], [0.371, 6.261, 7.952], [-3.06, 6.326, 7.955], [0.538, 8.772, 7.953], [0.479, 3.737, 7.985], [2.03, 6.324, 7.987], [-2.247, 3.957, 9.138], [-0.263, 1.063, 9.134], [-0.144, 6.124, 9.249], [2.66, 3.948, 9.243], [-2.875, 6.497, 9.309], [0.356, 8.598, 9.309], [0.211, 3.632, 9.344], [2.307, 6.421, 9.345], [1.257, 5.031, 10.589], [4.186, 4.23, 10.702], [-1.675, 5.824, 10.698], [-2.977, 2.988, 10.72], [0.454, 2.036, 10.718], [-3.777, 5.031, 12.887], [3.27, 6.05, 12.935], [2.281, 3.01, 12.943], [0.221, 7.046, 12.941], [-0.756, 4.0, 12.939], [-1.763, 6.03, 14.839], [-2.783, 3.004, 14.828], [1.251, 5.039, 14.841], [0.261, 2.009, 14.87], [-0.762, 9.07, 14.824], [-0.747, 4.045, 16.752], [3.251, 6.035, 16.767], [2.291, 3.024, 16.765], [-3.79, 4.999, 16.748], [0.247, 7.048, 16.813], [-1.807, 6.008, 18.81], [-2.73, 3.04, 18.816], [1.276, 5.023, 18.858], [0.255, 2.006, 18.714], [-0.781, 9.068, 18.861]]}, "structure_relaxed_in_r2scan": {"lattice_angstrom": [[5.035, 5.035, 0.0], [-5.035, 5.035, 0.0], [-3.533, 0.76, 32.334]], "species": ["Au", "Au", "Au", "Au", "Au", "Hf", "Hf", "Hf", "Hf", "O", "O", "O", "O", "O", "O", "O", "O", "C", "C", "C", "C", "C", "C", "C", "C", "C", "C", "C", "C", "C", "C", "C", "C", "C", "C", "C", "C", "C", "C", "C", "C", "C", "C", "C", "C", "C", "C", "C", "C", "C", "C", "C", "C", "C", "C", "C", "C", "C", "C", "C", "C", "C", "C", "C", "C", "C", "C", "C", "C", "C", "C", "C", "C", "C", "C", "C", "C", "C", "C", "C", "C", "C", "C", "C", "C", "C", "C", "C", "C", "C", "C", "C", "C", "C", "C", "C", "C", "C", "C", "C", "C", "C", "C", "C", "C", "C", "C", "C", "C", "C", "C", "C", "C", "C", "C", "C", "C", "C", "C", "C", "C", "C", "C", "C", "C", "C", "C", "C", "C", "C", "C", "C", "C", "C", "C", "C", "C", "C", "C", "C", "C", "C", "C", "C", "C", "C", "C", "C", "C", "C", "C", "C", "C", "C", "C", "C", "C", "C", "C", "C", "C", "O", "O", "O", "O", "O", "O", "O", "O", "Hf", "Hf", "Hf", "Hf", "Hf", "Hf", "Hf", "Hf", "Hf", "Hf", "Au", "Au", "Au", "Au", "Au", "Hf", "Hf", "Hf", "Hf", "Hf", "Hf", "Hf", "Hf", "Hf", "Hf"], "cartesian_positions_angstrom": [[3.769, 6.281, -11.777], [-3.108, 5.385, -11.646], [0.597, 7.179, -11.641], [2.738, 3.266, -11.59], [-0.218, 4.256, -11.581], [1.946, 5.458, -9.863], [0.56, 2.051, -9.857], [1.263, 8.801, -9.51], [-1.258, 6.288, -9.43], [-4.823, 5.178, -8.482], [2.249, 2.368, -8.478], [0.268, 5.174, -8.477], [2.308, 7.398, -8.479], [-2.359, 4.914, -8.319], [-0.156, 7.666, -8.32], [2.738, 4.903, -8.209], [-0.215, 2.638, -8.208], [-4.552, 5.076, -7.107], [2.037, 7.502, -7.106], [2.016, 2.487, -7.088], [0.502, 5.059, -7.087], [-2.903, 5.019, -7.034], [0.388, 7.561, -7.035], [2.135, 5.005, -7.003], [0.386, 2.537, -7.002], [0.076, 8.824, -6.258], [-2.596, 6.288, -6.241], [0.078, 6.294, -6.241], [-2.594, 3.755, -6.258], [0.073, 1.259, -6.233], [2.444, 6.285, -6.231], [2.438, 3.751, -6.224], [0.084, 3.791, -6.225], [3.778, 3.772, -5.427], [-1.259, 6.29, -5.421], [-1.259, 1.257, -5.421], [-1.258, 3.774, -5.429], [-3.777, 3.773, -5.277], [-3.78, 6.288, -5.262], [1.262, 6.295, -5.262], [1.261, 3.774, -5.25], [-1.265, 5.029, -4.495], [-1.252, 7.551, -4.496], [-1.256, 2.515, -4.495], [3.773, 5.033, -4.496], [-3.773, 5.03, -4.413], [1.256, 7.552, -4.414], [1.257, 2.514, -4.403], [1.261, 5.035, -4.404], [0.0, 0.0, -3.561], [0.0, 2.518, -3.561], [-2.518, 2.518, -3.561], [-2.518, 5.036, -3.561], [2.518, 2.518, -3.561], [2.518, 5.036, -3.561], [0.0, 5.036, -3.561], [0.0, 7.553, -3.561], [0.0, 1.259, -2.67], [0.0, 3.777, -2.67], [-2.518, 3.777, -2.67], [-2.518, 6.294, -2.67], [2.518, 3.777, -2.67], [2.518, 6.294, -2.67], [0.0, 6.294, -2.67], [0.0, 8.812, -2.67], [-3.777, 3.777, -1.78], [1.259, 1.259, -1.78], [-1.259, 1.259, -1.78], [-1.259, 3.777, -1.78], [-1.259, 6.294, -1.78], [3.777, 3.777, -1.78], [1.259, 3.777, -1.78], [1.259, 6.294, -1.78], [-3.777, 5.036, -0.89], [1.259, 2.518, -0.89], [-1.259, 2.518, -0.89], [-1.259, 5.036, -0.89], [-1.259, 7.553, -0.89], [3.777, 5.036, -0.89], [1.259, 5.036, -0.89], [1.259, 7.553, -0.89], [-2.518, 2.518, 0.0], [-2.518, 5.036, 0.0], [0.0, 0.0, 0.0], [0.0, 2.518, 0.0], [0.0, 5.036, 0.0], [0.0, 7.553, 0.0], [2.518, 2.518, 0.0], [2.518, 5.036, 0.0], [-2.518, 3.777, 0.89], [-2.518, 6.294, 0.89], [0.0, 1.259, 0.89], [0.0, 3.777, 0.89], [0.0, 6.294, 0.89], [0.0, 8.812, 0.89], [2.518, 3.777, 0.89], [2.518, 6.294, 0.89], [-1.259, 1.259, 1.78], [-1.259, 3.777, 1.78], [-3.777, 3.777, 1.78], [1.259, 1.259, 1.78], [1.259, 3.777, 1.78], [1.259, 6.294, 1.78], [-1.259, 6.294, 1.78], [3.777, 3.777, 1.78], [-1.259, 2.518, 2.67], [-1.259, 5.036, 2.67], [-3.777, 5.036, 2.67], [1.259, 2.518, 2.67], [1.259, 5.036, 2.67], [1.259, 7.553, 2.67], [-1.259, 7.553, 2.67], [3.777, 5.036, 2.67], [0.0, 0.0, 3.561], [0.0, 2.518, 3.561], [-2.518, 2.518, 3.561], [-2.518, 5.036, 3.561], [2.518, 2.518, 3.561], [2.518, 5.036, 3.561], [0.0, 5.036, 3.561], [0.0, 7.553, 3.561], [-0.007, 6.295, 4.455], [-2.51, 3.775, 4.445], [2.522, 3.776, 4.452], [-0.009, 1.263, 4.446], [2.523, 6.29, 4.454], [-0.011, 8.808, 4.454], [-2.509, 6.294, 4.452], [-0.008, 3.78, 4.453], [1.254, 1.255, 5.292], [-3.772, 3.766, 5.293], [1.258, 6.284, 5.304], [1.257, 3.775, 5.302], [-1.266, 3.777, 5.386], [-1.254, 6.295, 5.391], [3.781, 6.289, 5.388], [3.766, 3.771, 5.39], [-3.782, 5.029, 6.135], [1.251, 2.521, 6.152], [1.264, 7.537, 6.154], [1.255, 5.028, 6.161], [-1.26, 2.516, 6.312], [-1.255, 5.041, 6.318], [3.769, 5.024, 6.316], [-1.261, 7.551, 6.324], [-2.601, 5.061, 7.106], [-4.96, 5.007, 7.11], [2.452, 7.56, 7.13], [0.065, 2.505, 7.129], [2.434, 5.051, 7.144], [0.08, 5.01, 7.148], [2.43, 2.519, 7.137], [0.082, 7.542, 7.138], [-2.867, 3.822, 7.894], [0.344, 1.21, 7.897], [2.137, 3.798, 7.948], [0.375, 6.265, 7.952], [-3.061, 6.321, 7.958], [0.539, 8.777, 7.956], [0.484, 3.73, 7.994], [2.027, 6.33, 7.989], [-2.268, 3.958, 9.13], [-0.262, 1.068, 9.126], [-0.146, 6.139, 9.245], [2.652, 3.919, 9.244], [-2.878, 6.494, 9.307], [0.351, 8.607, 9.306], [0.217, 3.637, 9.35], [2.293, 6.422, 9.346], [1.256, 5.029, 10.608], [4.173, 4.168, 10.721], [-1.67, 5.867, 10.712], [-2.957, 2.985, 10.731], [0.424, 2.031, 10.73], [-3.777, 5.028, 12.929], [3.25, 6.068, 12.931], [2.283, 3.01, 12.937], [0.206, 7.026, 12.938], [-0.737, 3.987, 12.943], [-1.77, 6.024, 14.883], [-2.788, 3.001, 14.854], [1.257, 5.033, 14.835], [0.258, 2.003, 14.879], [-0.773, 9.066, 14.827], [-0.746, 4.025, 16.783], [3.248, 6.023, 16.791], [2.275, 3.027, 16.788], [-3.802, 5.01, 16.772], [0.244, 7.039, 16.828], [-1.79, 6.002, 18.832], [-2.763, 3.04, 18.843], [1.259, 5.027, 18.942], [0.25, 2.002, 18.809], [-0.772, 9.056, 18.942]]}}], "notes_on_the_results": {"notes": ["the search could add or remove atoms at the chemical potentials given, as if from a reservoir, and the interface energy includes what that gained; had the two crystals been their only source, with pure elements left over, the same cells would give −5.18 J/m², or less if those elements reacted in turn"]}, "run_times": ["structure search with the learned potential PET-MAD (194 atoms): 1,640 s on 16 vCPUs (AMD EPYC).", "r²SCAN relaxation in our DFT code (194 atoms): 159 s on 16 vCPUs (AMD EPYC).", "r²SCAN single point in our DFT code (194 atoms): 927 s on 16 vCPUs (AMD EPYC)."]}